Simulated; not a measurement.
{"material": "amorphous Be₀.₆Si₀.₄O₁.₄ on GaN", "family": "amorphous insulators on GaN and silicon carbide", "design": {"channel": "GaN", "host": "Be", "guest": "Si", "share": 0.4, "nitrogen": 0}, "what": "one periodic stack of amorphous Be₀.₆Si₀.₄O₁.₄ and GaN(0001), with two interfaces", "formula": "Be34Ga120H18N120O89Si23", "method": "Quenched from the melt with the learned potential PET-MAD, and partly relaxed in r²SCAN with the channel's inner planes held. The barriers use this stack's line-up, HSE06 edges for the channel, and dielectric-dependent PBE0 edges for the vibrating glass. The channel is two mirrored halves, whose backs are capped with hydrogen and face each other across a gap.", "check_against_measurements": {"summary": "Barriers for holes were compared with 18 photoemission values from three groups, mostly of simple oxides on GaN. A change of insulator within one group's values was 0.63 eV off, against 1.03 eV for predicting no change, but among the metal oxides alone it was hardly better than predicting no change. Barriers for electrons failed the same check (1.6 eV off, no better than no change), and oxynitrides, the interface's own dipole and the other properties are unchecked.", "properties": {"barrier for holes": {"bar": "missed, with an error in a change of 0.63 eV, where 0.5 was allowed and predicting no change gives 1.03", "least_change_taken_as_resolved": "0.65 eV"}}, "failed": {"barrier for electrons": "an error in a change of 1.63 eV, against a bar of 0.50 and 1.60 for predicting no change"}}, "known_limit": "Against 12 measured cases on GaN and SiC, ten of this method's conduction edges were within about 0.8 eV, as often high as low. MgO's was about 3 eV too low, and that of an oxide of Al and Ti 1.5 eV too high. So a change in the barrier for electrons between insulators was no better than predicting none.", "caveats": ["By our own rule, a cell is partly crystallised if its cations' strongest Bragg peak is over half a perfect crystal's. Glassy ones have 0.15 to 0.4 of it, and some lie between.", "The hybrid's gaps of these glasses can miss those of real films by about 2 eV either way. Silica's is 9.9 eV against a measured 8.9 (Afanas'ev and Stesmans, 2000), and MgO's barriers on GaN are 2.3 eV for holes and 0.1 for electrons, against a measured 1.2 and 2.8 (Supardan and colleagues, 2019)."], "quench_ps": 14.1, "partly_crystallised": false, "strongest_bragg_peak_of_the_cations": 0.152, "barriers_ev": {"electrons": 3.02, "holes": 2.508}, "r2scan_gap_at_one_k_point_ev": 1.985, "largest_force_left_ev_angstrom": 0.079, "structure_from_learned_potential": {"lattice_angstrom": [[9.567, 5.524, 0.0], [-9.567, 5.524, 0.0], [0.0, 0.0, 46.743]], "sites_fractional": [["Ga", 0.0035, 0.5012, 0.5998], ["Ga", 0.1568, 0.8272, 0.6025], ["Ga", 0.008, 0.0028, 0.6011], ["Ga", 0.1712, 0.3331, 0.5989], ["Ga", 0.3379, 0.672, 0.6002], ["Ga", 0.3359, 0.1646, 0.6019], ["Ga", 0.5046, 0.5036, 0.5998], ["Ga", 0.667, 0.836, 0.5976], ["Ga", 0.5028, 0.0015, 0.599], ["Ga", 0.6719, 0.3344, 0.6003], ["Ga", 0.8359, 0.6766, 0.5994], ["Ga", 0.8404, 0.1679, 0.6017], ["N", 0.169, 0.6681, 0.5867], ["N", 0.3309, 0.9948, 0.5883], ["N", 0.1727, 0.1669, 0.5855], ["N", 0.3367, 0.5035, 0.5868], ["N", 0.5015, 0.8373, 0.5849], ["N", 0.5033, 0.3326, 0.5879], ["N", 0.6671, 0.6691, 0.5845], ["N", 0.8392, 0.003, 0.5875], ["N", 0.6727, 0.1687, 0.5865], ["N", 0.8341, 0.5051, 0.5874], ["N", 0.001, 0.8373, 0.5849], ["N", 0.0021, 0.3326, 0.5866], ["Ga", 0.1672, 0.6676, 0.5451], ["Ga", 0.3319, 0.9987, 0.5457], ["Ga", 0.1673, 0.1659, 0.5447], ["Ga", 0.3339, 0.5008, 0.5449], ["Ga", 0.4997, 0.8335, 0.544], ["Ga", 0.4999, 0.3327, 0.5454], ["Ga", 0.6668, 0.6667, 0.5439], ["Ga", 0.8351, 0.0009, 0.5451], ["Ga", 0.6679, 0.1669, 0.5448], ["Ga", 0.8333, 0.5011, 0.5451], ["Ga", 0.0004, 0.8342, 0.5444], ["Ga", 0.0, 0.3329, 0.5449], ["N", 0.0, 0.5, 0.531], ["N", 0.1667, 0.8333, 0.531], ["N", 0.0, 0.0, 0.531], ["N", 0.1667, 0.3333, 0.531], ["N", 0.3333, 0.6667, 0.531], ["N", 0.3333, 0.1667, 0.531], ["N", 0.5, 0.5, 0.531], ["N", 0.6667, 0.8333, 0.531], ["N", 0.5, 0.0, 0.531], ["N", 0.6667, 0.3333, 0.531], ["N", 0.8333, 0.6667, 0.531], ["N", 0.8333, 0.1667, 0.531], ["Ga", 0.0, 0.5, 0.4891], ["Ga", 0.1667, 0.8333, 0.4891], ["Ga", 0.0, 0.0, 0.4891], ["Ga", 0.1667, 0.3333, 0.4891], ["Ga", 0.3333, 0.6667, 0.4891], ["Ga", 0.3333, 0.1667, 0.4891], ["Ga", 0.5, 0.5, 0.4891], ["Ga", 0.6667, 0.8333, 0.4891], ["Ga", 0.5, 0.0, 0.4891], ["Ga", 0.6667, 0.3333, 0.4891], ["Ga", 0.8333, 0.6667, 0.4891], ["Ga", 0.8333, 0.1667, 0.4891], ["N", 0.1667, 0.6667, 0.4754], ["N", 0.3333, 1.0, 0.4754], ["N", 0.1667, 0.1667, 0.4754], ["N", 0.3333, 0.5, 0.4754], ["N", 0.5, 0.8333, 0.4754], ["N", 0.5, 0.3333, 0.4754], ["N", 0.6667, 0.6667, 0.4754], ["N", 0.8333, 1.0, 0.4754], ["N", 0.6667, 0.1667, 0.4754], ["N", 0.8333, 0.5, 0.4754], ["N", 0.0, 0.8333, 0.4754], ["N", 1.0, 0.3333, 0.4754], ["Ga", 0.1667, 0.6667, 0.4336], ["Ga", 0.3333, 1.0, 0.4336], ["Ga", 0.1667, 0.1667, 0.4336], ["Ga", 0.3333, 0.5, 0.4336], ["Ga", 0.5, 0.8333, 0.4336], ["Ga", 0.5, 0.3333, 0.4336], ["Ga", 0.6667, 0.6667, 0.4336], ["Ga", 0.8333, 1.0, 0.4336], ["Ga", 0.6667, 0.1667, 0.4336], ["Ga", 0.8333, 0.5, 0.4336], ["Ga", 0.0, 0.8333, 0.4336], ["Ga", 1.0, 0.3333, 0.4336], ["N", 0.0, 0.5, 0.4199], ["N", 0.1667, 0.8333, 0.4199], ["N", 0.0, 0.0, 0.4199], ["N", 0.1667, 0.3333, 0.4199], ["N", 0.3333, 0.6667, 0.4199], ["N", 0.3333, 0.1667, 0.4199], ["N", 0.5, 0.5, 0.4199], ["N", 0.6667, 0.8333, 0.4199], ["N", 0.5, 0.0, 0.4199], ["N", 0.6667, 0.3333, 0.4199], ["N", 0.8333, 0.6667, 0.4199], ["N", 0.8333, 0.1667, 0.4199], ["Ga", 0.0, 0.5, 0.378], ["Ga", 0.1667, 0.8333, 0.378], ["Ga", 0.0, 0.0, 0.378], ["Ga", 0.1667, 0.3333, 0.378], ["Ga", 0.3333, 0.6667, 0.378], ["Ga", 0.3333, 0.1667, 0.378], ["Ga", 0.5, 0.5, 0.378], ["Ga", 0.6667, 0.8333, 0.378], ["Ga", 0.5, 0.0, 0.378], ["Ga", 0.6667, 0.3333, 0.378], ["Ga", 0.8333, 0.6667, 0.378], ["Ga", 0.8333, 0.1667, 0.378], ["N", 0.1667, 0.6667, 0.3643], ["N", 0.3333, 1.0, 0.3643], ["N", 0.1667, 0.1667, 0.3643], ["N", 0.3333, 0.5, 0.3643], ["N", 0.5, 0.8333, 0.3643], ["N", 0.5, 0.3333, 0.3643], ["N", 0.6667, 0.6667, 0.3643], ["N", 0.8333, 1.0, 0.3643], ["N", 0.6667, 0.1667, 0.3643], ["N", 0.8333, 0.5, 0.3643], ["N", 0.0, 0.8333, 0.3643], ["N", 1.0, 0.3333, 0.3643], ["H", 0.3333, 1.0, 0.3425], ["H", 0.1667, 0.1667, 0.3425], ["H", 0.3333, 0.5, 0.3425], ["H", 0.5, 0.8333, 0.3425], ["H", 0.6667, 0.6667, 0.3425], ["H", 0.6667, 0.1667, 0.3425], ["H", 0.8333, 0.5, 0.3425], ["H", 0.0, 0.8333, 0.3425], ["H", 1.0, 0.3333, 0.3425], ["Ga", 0.9991, 0.5049, 0.0032], ["Ga", 0.1642, 0.8353, 0.9988], ["Ga", 0.9988, 0.0013, 0.0014], ["Ga", 0.1548, 0.3356, 0.9986], ["Ga", 0.3286, 0.6546, 0.0006], ["Ga", 0.3367, 0.1655, 0.9978], ["Ga", 0.5016, 0.4972, 0.0015], ["Ga", 0.6618, 0.8268, 0.9996], ["Ga", 0.4892, 0.9845, 0.9994], ["Ga", 0.6683, 0.3333, 0.9998], ["Ga", 0.8306, 0.6705, 0.0012], ["Ga", 0.85, 0.1712, 0.0003], ["N", 0.1682, 0.6709, 0.0131], ["N", 0.3304, 0.9989, 0.0135], ["N", 0.1697, 0.17, 0.0118], ["N", 0.3326, 0.4911, 0.0149], ["N", 0.496, 0.8236, 0.0142], ["N", 0.5012, 0.3284, 0.0134], ["N", 0.6667, 0.6661, 0.0153], ["N", 0.8288, 0.9958, 0.0136], ["N", 0.6674, 0.1595, 0.0099], ["N", 0.8328, 0.5051, 0.0141], ["N", 0.9978, 0.8344, 0.0146], ["N", 0.999, 0.3432, 0.0166], ["Ga", 0.1678, 0.6683, 0.0554], ["Ga", 0.3326, 0.0001, 0.0551], ["Ga", 0.1684, 0.1682, 0.0545], ["Ga", 0.3332, 0.4986, 0.0558], ["Ga", 0.4998, 0.8318, 0.0556], ["Ga", 0.4996, 0.3322, 0.0552], ["Ga", 0.6668, 0.667, 0.0562], ["Ga", 0.8322, 0.9987, 0.0555], ["Ga", 0.6667, 0.1652, 0.0543], ["Ga", 0.8331, 0.501, 0.056], ["Ga", 0.9999, 0.8334, 0.0559], ["Ga", 0.0007, 0.3344, 0.057], ["N", 0.0, 0.5, 0.0693], ["N", 0.1667, 0.8333, 0.0693], ["N", 0.0, 0.0, 0.0693], ["N", 0.1667, 0.3333, 0.0693], ["N", 0.3333, 0.6667, 0.0693], ["N", 0.3333, 0.1667, 0.0693], ["N", 0.5, 0.5, 0.0693], ["N", 0.6667, 0.8333, 0.0693], ["N", 0.5, 0.0, 0.0693], ["N", 0.6667, 0.3333, 0.0693], ["N", 0.8333, 0.6667, 0.0693], ["N", 0.8333, 0.1667, 0.0693], ["Ga", 0.0, 0.5, 0.1111], ["Ga", 0.1667, 0.8333, 0.1111], ["Ga", 0.0, 0.0, 0.1111], ["Ga", 0.1667, 0.3333, 0.1111], ["Ga", 0.3333, 0.6667, 0.1111], ["Ga", 0.3333, 0.1667, 0.1111], ["Ga", 0.5, 0.5, 0.1111], ["Ga", 0.6667, 0.8333, 0.1111], ["Ga", 0.5, 0.0, 0.1111], ["Ga", 0.6667, 0.3333, 0.1111], ["Ga", 0.8333, 0.6667, 0.1111], ["Ga", 0.8333, 0.1667, 0.1111], ["N", 0.1667, 0.6667, 0.1248], ["N", 0.3333, 1.0, 0.1248], ["N", 0.1667, 0.1667, 0.1248], ["N", 0.3333, 0.5, 0.1248], ["N", 0.5, 0.8333, 0.1248], ["N", 0.5, 0.3333, 0.1248], ["N", 0.6667, 0.6667, 0.1248], ["N", 0.8333, 1.0, 0.1248], ["N", 0.6667, 0.1667, 0.1248], ["N", 0.8333, 0.5, 0.1248], ["N", 0.0, 0.8333, 0.1248], ["N", 1.0, 0.3333, 0.1248], ["Ga", 0.1667, 0.6667, 0.1667], ["Ga", 0.3333, 1.0, 0.1667], ["Ga", 0.1667, 0.1667, 0.1667], ["Ga", 0.3333, 0.5, 0.1667], ["Ga", 0.5, 0.8333, 0.1667], ["Ga", 0.5, 0.3333, 0.1667], ["Ga", 0.6667, 0.6667, 0.1667], ["Ga", 0.8333, 1.0, 0.1667], ["Ga", 0.6667, 0.1667, 0.1667], ["Ga", 0.8333, 0.5, 0.1667], ["Ga", 0.0, 0.8333, 0.1667], ["Ga", 1.0, 0.3333, 0.1667], ["N", 0.0, 0.5, 0.1804], ["N", 0.1667, 0.8333, 0.1804], ["N", 0.0, 0.0, 0.1804], ["N", 0.1667, 0.3333, 0.1804], ["N", 0.3333, 0.6667, 0.1804], ["N", 0.3333, 0.1667, 0.1804], ["N", 0.5, 0.5, 0.1804], ["N", 0.6667, 0.8333, 0.1804], ["N", 0.5, 0.0, 0.1804], ["N", 0.6667, 0.3333, 0.1804], ["N", 0.8333, 0.6667, 0.1804], ["N", 0.8333, 0.1667, 0.1804], ["Ga", 0.0, 0.5, 0.2223], ["Ga", 0.1667, 0.8333, 0.2223], ["Ga", 0.0, 0.0, 0.2223], ["Ga", 0.1667, 0.3333, 0.2223], ["Ga", 0.3333, 0.6667, 0.2223], ["Ga", 0.3333, 0.1667, 0.2223], ["Ga", 0.5, 0.5, 0.2223], ["Ga", 0.6667, 0.8333, 0.2223], ["Ga", 0.5, 0.0, 0.2223], ["Ga", 0.6667, 0.3333, 0.2223], ["Ga", 0.8333, 0.6667, 0.2223], ["Ga", 0.8333, 0.1667, 0.2223], ["N", 0.1667, 0.6667, 0.2359], ["N", 0.3333, 1.0, 0.2359], ["N", 0.1667, 0.1667, 0.2359], ["N", 0.3333, 0.5, 0.2359], ["N", 0.5, 0.8333, 0.2359], ["N", 0.5, 0.3333, 0.2359], ["N", 0.6667, 0.6667, 0.2359], ["N", 0.8333, 1.0, 0.2359], ["N", 0.6667, 0.1667, 0.2359], ["N", 0.8333, 0.5, 0.2359], ["N", 0.0, 0.8333, 0.2359], ["N", 1.0, 0.3333, 0.2359], ["H", 0.3333, 1.0, 0.2578], ["H", 0.1667, 0.1667, 0.2578], ["H", 0.3333, 0.5, 0.2578], ["H", 0.5, 0.8333, 0.2578], ["H", 0.6667, 0.6667, 0.2578], ["H", 0.6667, 0.1667, 0.2578], ["H", 0.8333, 0.5, 0.2578], ["H", 0.0, 0.8333, 0.2578], ["H", 1.0, 0.3333, 0.2578], ["O", 0.1634, 0.6287, 0.7727], ["Be", 0.5851, 0.7723, 0.6959], ["O", 0.1246, 0.7156, 0.8219], ["Be", 0.6436, 0.58, 0.8857], ["O", 0.7709, 0.565, 0.7214], ["O", 0.01, 0.8715, 0.9121], ["Be", 0.182, 0.3503, 0.9105], ["Be", 0.9095, 0.157, 0.6737], ["O", 0.0398, 0.0655, 0.8746], ["O", 0.885, 0.564, 0.6726], ["O", 0.1613, 0.9089, 0.8628], ["O", 0.7804, 0.8713, 0.8823], ["O", 0.5375, 0.4319, 0.8684], ["Si", 0.8621, 0.5517, 0.885], ["O", 0.6502, 0.4602, 0.772], ["O", 0.5453, 0.0132, 0.6388], ["O", 0.3709, 0.7373, 0.8128], ["O", 0.3697, 0.1162, 0.7008], ["O", 0.5104, 0.8456, 0.6842], ["Be", 0.1921, 0.7056, 0.7071], ["Si", 0.6446, 0.6608, 0.9471], ["Si", 0.8419, 0.4274, 0.9415], ["O", 0.3247, 0.1924, 0.8499], ["O", 0.1072, 0.4354, 0.9166], ["Si", 0.6581, 0.689, 0.6496], ["O", 0.8932, 0.4774, 0.7576], ["O", 0.8178, 0.0602, 0.8446], ["O", 0.083, 0.7292, 0.732], ["O", 0.6694, 0.1089, 0.884], ["O", 0.3259, 0.152, 0.6408], ["Si", 0.9808, 0.8386, 0.9466], ["O", 0.541, 0.5352, 0.6381], ["Be", 0.1793, 0.1592, 0.6483], ["Be", 0.2905, 0.0724, 0.78], ["O", 0.9944, 0.4962, 0.9602], ["O", 0.9434, 0.8129, 0.6858], ["Si", 0.2928, 0.3587, 0.7551], ["O", 0.537, 0.2055, 0.9153], ["O", 0.328, 0.8126, 0.7243], ["O", 0.4967, 0.8739, 0.9153], ["O", 0.2023, 0.3024, 0.7867], ["O", 0.3057, 0.947, 0.92], ["O", 0.6518, 0.6951, 0.6835], ["Be", 0.2667, 0.6317, 0.664], ["O", 0.3966, 0.8829, 0.967], ["O", 0.2999, 0.7803, 0.8633], ["Si", 0.3815, 0.1241, 0.9266], ["Be", 0.2165, 0.0471, 0.8407], ["Be", 0.1787, 0.9499, 0.8987], ["Si", 0.1986, 0.3749, 0.8183], ["Be", 0.7999, 0.1572, 0.8664], ["O", 0.6763, 0.7083, 0.7721], ["Si", 0.7254, 0.8945, 0.8525], ["O", 0.269, 0.3397, 0.8865], ["O", 0.2584, 0.2506, 0.6793], ["Be", 0.5779, 0.9546, 0.8905], ["O", 0.044, 0.007, 0.6399], ["Be", 0.5803, 0.5452, 0.7695], ["O", 0.1768, 0.2996, 0.6365], ["Be", 0.257, 0.3706, 0.6639], ["Be", 0.8538, 0.6447, 0.6948], ["O", 0.8776, 0.5551, 0.9199], ["O", 0.106, 0.5289, 0.721], ["Be", 0.6963, 0.814, 0.7957], ["O", 0.3561, 0.1536, 0.959], ["O", 0.2599, 0.1126, 0.9048], ["Si", 0.3665, 0.8493, 0.9334], ["Si", 0.7391, 0.4537, 0.7458], ["O", 0.6499, 0.284, 0.7373], ["Be", 0.1599, 0.1645, 0.8961], ["Si", 0.2022, 0.6428, 0.8057], ["O", 0.2311, 0.6936, 0.9304], ["O", 0.9921, 0.2135, 0.9719], ["O", 0.7899, 0.6336, 0.8732], ["O", 0.3447, 0.4345, 0.8348], ["Be", 0.5698, 0.1654, 0.7608], ["O", 0.8215, 0.7098, 0.9579], ["Be", 0.6769, 0.235, 0.9011], ["Be", 0.8502, 0.4443, 0.6531], ["O", 0.4658, 0.9971, 0.8287], ["O", 0.2523, 0.9878, 0.7509], ["O", 0.9952, 0.2929, 0.69], ["Be", 0.5059, 0.8445, 0.6511], ["Si", 0.7078, 0.8271, 0.7479], ["O", 0.0679, 0.7745, 0.6374], ["Be", 0.0232, 0.1325, 0.9494], ["O", 0.0238, 0.6257, 0.8734], ["O", 0.3121, 0.226, 0.7483], ["Si", 0.9442, 0.941, 0.7034], ["O", 0.1889, 0.362, 0.732], ["Be", 0.9575, 0.3186, 0.9045], ["O", 0.56, 0.8631, 0.8596], ["Be", 0.2328, 0.8501, 0.7398], ["Si", 0.6772, 0.1552, 0.653], ["Si", 0.5513, 0.1453, 0.811], ["O", 0.1016, 0.2055, 0.9232], ["O", 0.6094, 0.2721, 0.8321], ["O", 0.6632, 0.1428, 0.7881], ["O", 0.7033, 0.3095, 0.6403], ["Si", 0.144, 0.7553, 0.8558], ["O", 0.9513, 0.2564, 0.8758], ["Si", 0.4268, 0.8447, 0.8402], ["Be", 0.9336, 0.9241, 0.8884], ["O", 0.9911, 0.983, 0.9603], ["Be", 0.6607, 0.035, 0.7668], ["O", 0.7204, 0.9392, 0.7738], ["O", 0.1464, 0.4851, 0.8173], ["O", 0.0923, 0.8086, 0.9619], ["O", 0.4281, 0.4989, 0.7629], ["Be", 0.6305, 0.3629, 0.8573], ["O", 0.9927, 0.4928, 0.6382], ["O", 0.6313, 0.8149, 0.6369], ["O", 0.6732, 0.1631, 0.6866], ["O", 0.7531, 0.3846, 0.878], ["O", 0.1739, 0.6833, 0.6758], ["O", 0.7158, 0.3776, 0.9625], ["O", 0.3627, 0.7098, 0.6386], ["Be", 0.0406, 0.6419, 0.6568], ["O", 0.5775, 0.7965, 0.7286], ["O", 0.2348, 0.5203, 0.9686], ["O", 0.882, 0.0201, 0.6859], ["O", 0.0841, 0.2178, 0.829], ["O", 0.6208, 0.6289, 0.914], ["Si", 0.1303, 0.4102, 0.7049], ["O", 0.8227, 0.1563, 0.6433], ["O", 0.5423, 0.5183, 0.9638], ["O", 0.6406, 0.7938, 0.9609], ["Be", 0.1364, 0.1547, 0.8048], ["Be", 0.9855, 0.1516, 0.8571], ["O", 0.5795, 0.0392, 0.7393], ["O", 0.7053, 0.797, 0.8263], ["Be", 0.349, 0.1839, 0.6735], ["Be", 0.485, 0.8772, 0.717], ["O", 0.8284, 0.2984, 0.9222], ["Si", 0.2589, 0.0967, 0.725], ["O", 0.1855, 0.0504, 0.806], ["O", 0.8147, 0.7325, 0.6365], ["Be", 0.9805, 0.8427, 0.6509], ["Si", 0.3708, 0.3463, 0.8604], ["O", 0.1011, 0.0412, 0.7155], ["O", 0.853, 0.8772, 0.7328], ["Si", 0.0473, 0.5834, 0.7471], ["Be", 0.6329, 0.1655, 0.7165], ["O", 0.4498, 0.1415, 0.7849], ["Si", 0.1474, 0.5416, 0.9435], ["O", 0.2538, 0.4949, 0.6803]]}, "structure_after_r2scan": {"lattice_angstrom": [[9.567, 5.524, 0.0], [-9.567, 5.524, 0.0], [0.0, 0.0, 46.743]], "sites_fractional": [["Ga", 0.0012, 0.4992, 0.5997], ["Ga", 0.154, 0.8247, 0.6028], ["Ga", 0.0047, 0.9999, 0.6007], ["Ga", 0.1683, 0.3305, 0.5984], ["Ga", 0.3356, 0.6696, 0.6002], ["Ga", 0.333, 0.1622, 0.6021], ["Ga", 0.5019, 0.5008, 0.5997], ["Ga", 0.6647, 0.8335, 0.5979], ["Ga", 0.5006, 0.9993, 0.5991], ["Ga", 0.6697, 0.332, 0.6002], ["Ga", 0.8325, 0.6738, 0.5993], ["Ga", 0.8381, 0.1658, 0.6016], ["N", 0.167, 0.6664, 0.5868], ["N", 0.329, 0.9929, 0.5885], ["N", 0.1702, 0.1641, 0.5854], ["N", 0.3345, 0.5014, 0.5868], ["N", 0.4996, 0.8351, 0.5852], ["N", 0.5011, 0.3301, 0.588], ["N", 0.6647, 0.6674, 0.5845], ["N", 0.8361, 0.0008, 0.5875], ["N", 0.6707, 0.1665, 0.5866], ["N", 0.8317, 0.5028, 0.5875], ["N", 0.9985, 0.8343, 0.585], ["N", 0.9993, 0.3306, 0.5866], ["Ga", 0.167, 0.6676, 0.5452], ["Ga", 0.3315, 0.9984, 0.5458], ["Ga", 0.1672, 0.1656, 0.5446], ["Ga", 0.3337, 0.5007, 0.5449], ["Ga", 0.4995, 0.8333, 0.5441], ["Ga", 0.4996, 0.3324, 0.5454], ["Ga", 0.6667, 0.6667, 0.5439], ["Ga", 0.8346, 0.0006, 0.5452], ["Ga", 0.6677, 0.1666, 0.5448], ["Ga", 0.8329, 0.5009, 0.5452], ["Ga", 0.0002, 0.8339, 0.5444], ["Ga", 0.9995, 0.3326, 0.5448], ["N", 0.0, 0.5, 0.531], ["N", 0.1667, 0.8333, 0.531], ["N", 0.0, 0.0, 0.531], ["N", 0.1667, 0.3333, 0.531], ["N", 0.3333, 0.6667, 0.531], ["N", 0.3333, 0.1667, 0.531], ["N", 0.5, 0.5, 0.531], ["N", 0.6667, 0.8333, 0.531], ["N", 0.5, 0.0, 0.531], ["N", 0.6667, 0.3333, 0.531], ["N", 0.8333, 0.6667, 0.531], ["N", 0.8333, 0.1667, 0.531], ["Ga", 0.0, 0.5, 0.4891], ["Ga", 0.1667, 0.8333, 0.4891], ["Ga", 0.0, 0.0, 0.4891], ["Ga", 0.1667, 0.3333, 0.4891], ["Ga", 0.3333, 0.6667, 0.4891], ["Ga", 0.3333, 0.1667, 0.4891], ["Ga", 0.5, 0.5, 0.4891], ["Ga", 0.6667, 0.8333, 0.4891], ["Ga", 0.5, 0.0, 0.4891], ["Ga", 0.6667, 0.3333, 0.4891], ["Ga", 0.8333, 0.6667, 0.4891], ["Ga", 0.8333, 0.1667, 0.4891], ["N", 0.1667, 0.6667, 0.4754], ["N", 0.3333, 1.0, 0.4754], ["N", 0.1667, 0.1667, 0.4754], ["N", 0.3333, 0.5, 0.4754], ["N", 0.5, 0.8333, 0.4754], ["N", 0.5, 0.3333, 0.4754], ["N", 0.6667, 0.6667, 0.4754], ["N", 0.8333, 1.0, 0.4754], ["N", 0.6667, 0.1667, 0.4754], ["N", 0.8333, 0.5, 0.4754], ["N", 0.0, 0.8333, 0.4754], ["N", 1.0, 0.3333, 0.4754], ["Ga", 0.1667, 0.6667, 0.4336], ["Ga", 0.3333, 1.0, 0.4336], ["Ga", 0.1667, 0.1667, 0.4336], ["Ga", 0.3333, 0.5, 0.4336], ["Ga", 0.5, 0.8333, 0.4336], ["Ga", 0.5, 0.3333, 0.4336], ["Ga", 0.6667, 0.6667, 0.4336], ["Ga", 0.8333, 1.0, 0.4336], ["Ga", 0.6667, 0.1667, 0.4336], ["Ga", 0.8333, 0.5, 0.4336], ["Ga", 0.0, 0.8333, 0.4336], ["Ga", 1.0, 0.3333, 0.4336], ["N", 0.0, 0.5, 0.4199], ["N", 0.1667, 0.8333, 0.4199], ["N", 0.0, 0.0, 0.4199], ["N", 0.1667, 0.3333, 0.4199], ["N", 0.3333, 0.6667, 0.4199], ["N", 0.3333, 0.1667, 0.4199], ["N", 0.5, 0.5, 0.4199], ["N", 0.6667, 0.8333, 0.4199], ["N", 0.5, 0.0, 0.4199], ["N", 0.6667, 0.3333, 0.4199], ["N", 0.8333, 0.6667, 0.4199], ["N", 0.8333, 0.1667, 0.4199], ["Ga", 0.0, 0.5, 0.378], ["Ga", 0.1667, 0.8333, 0.378], ["Ga", 0.0, 0.0, 0.378], ["Ga", 0.1667, 0.3333, 0.378], ["Ga", 0.3333, 0.6667, 0.378], ["Ga", 0.3333, 0.1667, 0.378], ["Ga", 0.5, 0.5, 0.378], ["Ga", 0.6667, 0.8333, 0.378], ["Ga", 0.5, 0.0, 0.378], ["Ga", 0.6667, 0.3333, 0.378], ["Ga", 0.8333, 0.6667, 0.378], ["Ga", 0.8333, 0.1667, 0.378], ["N", 0.1667, 0.6667, 0.3643], ["N", 0.3333, 1.0, 0.3643], ["N", 0.1667, 0.1667, 0.3643], ["N", 0.3333, 0.5, 0.3643], ["N", 0.5, 0.8333, 0.3643], ["N", 0.5, 0.3333, 0.3643], ["N", 0.6667, 0.6667, 0.3643], ["N", 0.8333, 1.0, 0.3643], ["N", 0.6667, 0.1667, 0.3643], ["N", 0.8333, 0.5, 0.3643], ["N", 0.0, 0.8333, 0.3643], ["N", 1.0, 0.3333, 0.3643], ["H", 0.3333, 1.0, 0.3425], ["H", 0.1667, 0.1667, 0.3425], ["H", 0.3333, 0.5, 0.3425], ["H", 0.5, 0.8333, 0.3425], ["H", 0.6667, 0.6667, 0.3425], ["H", 0.6667, 0.1667, 0.3425], ["H", 0.8333, 0.5, 0.3425], ["H", 0.0, 0.8333, 0.3425], ["H", 1.0, 0.3333, 0.3425], ["Ga", 0.0001, 0.5066, 0.0029], ["Ga", 0.165, 0.8369, 0.9987], ["Ga", 0.9995, 0.0025, 0.0013], ["Ga", 0.1543, 0.335, 0.9991], ["Ga", 0.3292, 0.6564, 0.0001], ["Ga", 0.3379, 0.1676, 0.9979], ["Ga", 0.5023, 0.4992, 0.0012], ["Ga", 0.6626, 0.8289, 0.9996], ["Ga", 0.4897, 0.9862, 0.9992], ["Ga", 0.6695, 0.3356, 0.9997], ["Ga", 0.8314, 0.6722, 0.0011], ["Ga", 0.8507, 0.1731, 0.0003], ["N", 0.169, 0.6724, 0.013], ["N", 0.3312, 0.0005, 0.0135], ["N", 0.1702, 0.1708, 0.0119], ["N", 0.3325, 0.4924, 0.0145], ["N", 0.4966, 0.8251, 0.014], ["N", 0.5024, 0.3308, 0.0134], ["N", 0.6676, 0.668, 0.0153], ["N", 0.8301, 0.9976, 0.0135], ["N", 0.6682, 0.1613, 0.0098], ["N", 0.8343, 0.5069, 0.0141], ["N", 0.9986, 0.8358, 0.0145], ["N", 0.9995, 0.3449, 0.0167], ["Ga", 0.1678, 0.6684, 0.0554], ["Ga", 0.3326, 0.0003, 0.0551], ["Ga", 0.1684, 0.1681, 0.0547], ["Ga", 0.3333, 0.4988, 0.0557], ["Ga", 0.4997, 0.8319, 0.0555], ["Ga", 0.4997, 0.3326, 0.0552], ["Ga", 0.667, 0.6672, 0.0561], ["Ga", 0.8322, 0.9989, 0.0555], ["Ga", 0.6667, 0.1653, 0.0542], ["Ga", 0.8334, 0.5013, 0.056], ["Ga", 0.9998, 0.8334, 0.0558], ["Ga", 0.0006, 0.3347, 0.0571], ["N", 0.0, 0.5, 0.0693], ["N", 0.1667, 0.8333, 0.0693], ["N", 0.0, 0.0, 0.0693], ["N", 0.1667, 0.3333, 0.0693], ["N", 0.3333, 0.6667, 0.0693], ["N", 0.3333, 0.1667, 0.0693], ["N", 0.5, 0.5, 0.0693], ["N", 0.6667, 0.8333, 0.0693], ["N", 0.5, 0.0, 0.0693], ["N", 0.6667, 0.3333, 0.0693], ["N", 0.8333, 0.6667, 0.0693], ["N", 0.8333, 0.1667, 0.0693], ["Ga", 0.0, 0.5, 0.1111], ["Ga", 0.1667, 0.8333, 0.1111], ["Ga", 0.0, 0.0, 0.1111], ["Ga", 0.1667, 0.3333, 0.1111], ["Ga", 0.3333, 0.6667, 0.1111], ["Ga", 0.3333, 0.1667, 0.1111], ["Ga", 0.5, 0.5, 0.1111], ["Ga", 0.6667, 0.8333, 0.1111], ["Ga", 0.5, 0.0, 0.1111], ["Ga", 0.6667, 0.3333, 0.1111], ["Ga", 0.8333, 0.6667, 0.1111], ["Ga", 0.8333, 0.1667, 0.1111], ["N", 0.1667, 0.6667, 0.1248], ["N", 0.3333, 1.0, 0.1248], ["N", 0.1667, 0.1667, 0.1248], ["N", 0.3333, 0.5, 0.1248], ["N", 0.5, 0.8333, 0.1248], ["N", 0.5, 0.3333, 0.1248], ["N", 0.6667, 0.6667, 0.1248], ["N", 0.8333, 1.0, 0.1248], ["N", 0.6667, 0.1667, 0.1248], ["N", 0.8333, 0.5, 0.1248], ["N", 0.0, 0.8333, 0.1248], ["N", 1.0, 0.3333, 0.1248], ["Ga", 0.1667, 0.6667, 0.1667], ["Ga", 0.3333, 1.0, 0.1667], ["Ga", 0.1667, 0.1667, 0.1667], ["Ga", 0.3333, 0.5, 0.1667], ["Ga", 0.5, 0.8333, 0.1667], ["Ga", 0.5, 0.3333, 0.1667], ["Ga", 0.6667, 0.6667, 0.1667], ["Ga", 0.8333, 1.0, 0.1667], ["Ga", 0.6667, 0.1667, 0.1667], ["Ga", 0.8333, 0.5, 0.1667], ["Ga", 0.0, 0.8333, 0.1667], ["Ga", 1.0, 0.3333, 0.1667], ["N", 0.0, 0.5, 0.1804], ["N", 0.1667, 0.8333, 0.1804], ["N", 0.0, 0.0, 0.1804], ["N", 0.1667, 0.3333, 0.1804], ["N", 0.3333, 0.6667, 0.1804], ["N", 0.3333, 0.1667, 0.1804], ["N", 0.5, 0.5, 0.1804], ["N", 0.6667, 0.8333, 0.1804], ["N", 0.5, 0.0, 0.1804], ["N", 0.6667, 0.3333, 0.1804], ["N", 0.8333, 0.6667, 0.1804], ["N", 0.8333, 0.1667, 0.1804], ["Ga", 0.0, 0.5, 0.2223], ["Ga", 0.1667, 0.8333, 0.2223], ["Ga", 0.0, 0.0, 0.2223], ["Ga", 0.1667, 0.3333, 0.2223], ["Ga", 0.3333, 0.6667, 0.2223], ["Ga", 0.3333, 0.1667, 0.2223], ["Ga", 0.5, 0.5, 0.2223], ["Ga", 0.6667, 0.8333, 0.2223], ["Ga", 0.5, 0.0, 0.2223], ["Ga", 0.6667, 0.3333, 0.2223], ["Ga", 0.8333, 0.6667, 0.2223], ["Ga", 0.8333, 0.1667, 0.2223], ["N", 0.1667, 0.6667, 0.2359], ["N", 0.3333, 1.0, 0.2359], ["N", 0.1667, 0.1667, 0.2359], ["N", 0.3333, 0.5, 0.2359], ["N", 0.5, 0.8333, 0.2359], ["N", 0.5, 0.3333, 0.2359], ["N", 0.6667, 0.6667, 0.2359], ["N", 0.8333, 1.0, 0.2359], ["N", 0.6667, 0.1667, 0.2359], ["N", 0.8333, 0.5, 0.2359], ["N", 0.0, 0.8333, 0.2359], ["N", 1.0, 0.3333, 0.2359], ["H", 0.3333, 1.0, 0.2578], ["H", 0.1667, 0.1667, 0.2578], ["H", 0.3333, 0.5, 0.2578], ["H", 0.5, 0.8333, 0.2578], ["H", 0.6667, 0.6667, 0.2578], ["H", 0.6667, 0.1667, 0.2578], ["H", 0.8333, 0.5, 0.2578], ["H", 0.0, 0.8333, 0.2578], ["H", 1.0, 0.3333, 0.2578], ["O", 0.1648, 0.6389, 0.7731], ["Be", 0.5776, 0.7629, 0.6965], ["O", 0.127, 0.7244, 0.8225], ["Be", 0.6457, 0.5859, 0.8855], ["O", 0.7679, 0.5599, 0.7222], ["O", 0.0122, 0.8772, 0.9121], ["Be", 0.1839, 0.3575, 0.9102], ["Be", 0.9022, 0.1522, 0.6746], ["O", 0.0413, 0.0708, 0.8748], ["O", 0.8816, 0.5593, 0.6731], ["O", 0.1658, 0.9168, 0.8632], ["O", 0.7815, 0.8799, 0.8831], ["O", 0.5402, 0.4399, 0.8678], ["Si", 0.8637, 0.5584, 0.885], ["O", 0.6508, 0.4534, 0.7729], ["O", 0.5432, 0.0098, 0.6389], ["O", 0.372, 0.7434, 0.8132], ["O", 0.3529, 0.1082, 0.7019], ["O", 0.5084, 0.8413, 0.6847], ["Be", 0.1903, 0.7057, 0.7072], ["Si", 0.647, 0.6647, 0.947], ["Si", 0.8447, 0.433, 0.9414], ["O", 0.3285, 0.1996, 0.8503], ["O", 0.1096, 0.443, 0.9161], ["Si", 0.6535, 0.6836, 0.6498], ["O", 0.8939, 0.4745, 0.7583], ["O", 0.8192, 0.0649, 0.8446], ["O", 0.0793, 0.7235, 0.7312], ["O", 0.6713, 0.1154, 0.8838], ["O", 0.3168, 0.1475, 0.641], ["Si", 0.9831, 0.8437, 0.9465], ["O", 0.5365, 0.5315, 0.638], ["Be", 0.1681, 0.1516, 0.6477], ["Be", 0.2901, 0.0833, 0.7793], ["O", 0.998, 0.5019, 0.9598], ["O", 0.9368, 0.8081, 0.6862], ["Si", 0.2861, 0.3501, 0.7557], ["O", 0.5395, 0.2145, 0.9149], ["O", 0.3252, 0.8103, 0.7243], ["O", 0.4992, 0.8792, 0.915], ["O", 0.1957, 0.3066, 0.787], ["O", 0.3102, 0.9554, 0.9197], ["O", 0.6454, 0.6876, 0.6838], ["Be", 0.2603, 0.6242, 0.6639], ["O", 0.398, 0.8867, 0.9665], ["O", 0.3009, 0.7832, 0.8639], ["Si", 0.3844, 0.1317, 0.9265], ["Be", 0.2216, 0.055, 0.8405], ["Be", 0.1819, 0.9577, 0.8987], ["Si", 0.1973, 0.3809, 0.8186], ["Be", 0.8014, 0.1634, 0.8661], ["O", 0.6671, 0.6977, 0.7735], ["Si", 0.7274, 0.8995, 0.8529], ["O", 0.2705, 0.3469, 0.8861], ["O", 0.2365, 0.2356, 0.6792], ["Be", 0.5816, 0.9612, 0.8904], ["O", 0.0348, 0.0008, 0.6397], ["Be", 0.5774, 0.5347, 0.7703], ["O", 0.1668, 0.2931, 0.6359], ["Be", 0.2407, 0.3584, 0.6639], ["Be", 0.8505, 0.6395, 0.6954], ["O", 0.8786, 0.5603, 0.9199], ["O", 0.1079, 0.5228, 0.7228], ["Be", 0.6943, 0.8075, 0.7967], ["O", 0.3598, 0.1593, 0.9591], ["O", 0.2613, 0.1201, 0.9053], ["Si", 0.3687, 0.8557, 0.9329], ["Si", 0.7395, 0.449, 0.7465], ["O", 0.6526, 0.2797, 0.7376], ["Be", 0.1611, 0.1709, 0.896], ["Si", 0.2031, 0.6506, 0.8061], ["O", 0.2311, 0.7016, 0.9292], ["O", 0.9947, 0.2182, 0.9718], ["O", 0.793, 0.6421, 0.8734], ["O", 0.3454, 0.4403, 0.8343], ["Be", 0.5694, 0.1619, 0.761], ["O", 0.8239, 0.7146, 0.9578], ["Be", 0.6787, 0.242, 0.9008], ["Be", 0.8481, 0.4403, 0.6533], ["O", 0.4611, 0.0014, 0.8295], ["O", 0.2453, 0.9772, 0.7524], ["O", 0.9856, 0.2885, 0.6913], ["Be", 0.5027, 0.8399, 0.6515], ["Si", 0.6946, 0.8139, 0.7489], ["O", 0.0654, 0.7724, 0.6379], ["Be", 0.0252, 0.1377, 0.9493], ["O", 0.0258, 0.6322, 0.8737], ["O", 0.2935, 0.2069, 0.7519], ["Si", 0.933, 0.9323, 0.7044], ["O", 0.1874, 0.3503, 0.7311], ["Be", 0.9594, 0.3248, 0.9043], ["O", 0.5621, 0.8696, 0.8594], ["Be", 0.2293, 0.8422, 0.7411], ["Si", 0.675, 0.1516, 0.6532], ["Si", 0.5498, 0.1475, 0.8112], ["O", 0.1014, 0.2121, 0.923], ["O", 0.6103, 0.2764, 0.8318], ["O", 0.6599, 0.1378, 0.7887], ["O", 0.7016, 0.306, 0.6405], ["Si", 0.1468, 0.7624, 0.8564], ["O", 0.9521, 0.2621, 0.8757], ["Si", 0.4269, 0.85, 0.8406], ["Be", 0.9352, 0.931, 0.8889], ["O", 0.9935, 0.9881, 0.9601], ["Be", 0.6571, 0.029, 0.7676], ["O", 0.71, 0.9279, 0.7745], ["O", 0.1466, 0.4925, 0.8176], ["O", 0.095, 0.8142, 0.9617], ["O", 0.4271, 0.486, 0.762], ["Be", 0.6315, 0.3684, 0.8568], ["O", 0.9905, 0.4911, 0.6381], ["O", 0.6279, 0.8107, 0.6372], ["O", 0.6719, 0.1581, 0.6868], ["O", 0.7546, 0.3921, 0.8776], ["O", 0.1688, 0.6761, 0.6762], ["O", 0.7193, 0.382, 0.9626], ["O", 0.3585, 0.7048, 0.6389], ["Be", 0.0371, 0.6388, 0.6571], ["O", 0.5642, 0.7821, 0.7294], ["O", 0.242, 0.5318, 0.9674], ["O", 0.8743, 0.015, 0.6871], ["O", 0.0848, 0.2247, 0.8299], ["O", 0.6225, 0.634, 0.9139], ["Si", 0.125, 0.4032, 0.7055], ["O", 0.8207, 0.1533, 0.6435], ["O", 0.545, 0.5219, 0.9636], ["O", 0.6431, 0.7976, 0.9608], ["Be", 0.1333, 0.1588, 0.8055], ["Be", 0.9864, 0.1567, 0.8575], ["O", 0.5798, 0.0342, 0.7397], ["O", 0.7103, 0.7991, 0.8274], ["Be", 0.3306, 0.1723, 0.6742], ["Be", 0.4806, 0.8708, 0.7172], ["O", 0.8305, 0.3047, 0.9219], ["Si", 0.2441, 0.0819, 0.7268], ["O", 0.1869, 0.0585, 0.8066], ["O", 0.8098, 0.7264, 0.6367], ["Be", 0.9743, 0.8379, 0.651], ["Si", 0.373, 0.3537, 0.8601], ["O", 0.0863, 0.0305, 0.7184], ["O", 0.8375, 0.8629, 0.733], ["Si", 0.0469, 0.5814, 0.7475], ["Be", 0.6377, 0.1612, 0.7171], ["O", 0.4501, 0.1431, 0.7846], ["Si", 0.1514, 0.5503, 0.9429], ["O", 0.2452, 0.4861, 0.6802]]}, "definitions": "The barrier for holes is the channel's valence edge less the insulator's, and that for electrons is the insulator's conduction edge less the channel's. By our own rule, the glass's valence edge passes over one filled level for every 20 anions, which in oxides usually puts it 0.2 to 0.7 eV under the highest, and with nitrogen can put it further. Its conduction edge passes over up to as many empty levels that are spread over fewer than ten atoms.", "run_times": ["r²SCAN and HSE06 on the channel's crystal (4 atoms): 11 s on 16 vCPUs (Intel Xeon).", "melt, quench and vibrations of the glass with PET-MAD, 6 runs (132 atoms): 2,958 to 4,995 s each on 4 vCPUs (AMD EPYC).", "r²SCAN relaxation of the glass in the DFT code, 6 runs (132 atoms): 100 to 735 s each on 16 vCPUs (AMD EPYC, Intel Xeon).", "levels of the glass in the DFT code, once with HSE06 and twice with dielectric-dependent PBE0, 6 runs (132 atoms): 166 to 368 s each on 16 vCPUs (AMD EPYC, Intel Xeon).", "melt and quench of the insulator on the channel with PET-MAD, 10 runs (314 atoms): 649 to 1,782 s each on 16 vCPUs (AMD EPYC, Intel Xeon).", "r²SCAN relaxation of the stack in the DFT code, 10 runs (404 atoms): 347 to 1,100 s each on 16 vCPUs (AMD EPYC, Intel Xeon)."]}